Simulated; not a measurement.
{"case": "Sb in place of Si at the interface of NiSi₂(110) on Si(110)", "method": "The results below are calculated by density functional theory, and not measured. Each follows the name of its functional. The learned potential PET-MAD relaxed 172 starting structures. From its lowest and displacements of the best, r²SCAN in our DFT code (PAW, 500 eV, Gaussian smearing of 0.1 eV) relaxed 18 to 0.02 eV/Å on a shifted 3×3 k-mesh, and gave the listed sites' values on 6×5. The slab has a dipole correction. Its two ends are held, at the distance that PET-MAD's relaxation or else the clean cell gave, unless r²SCAN's stress across it was over 0.3 GPa and so reset that. HSE06, also in our DFT code, ran on the whole cell at r²SCAN's structures. Its value is its difference from r²SCAN on 4×3, added to r²SCAN's. Taking that on 3×3 instead moves the energies and shifts that are given by up to 0.02 eV. For 5 of HSE06's sites our DFT code warned that a state with a gap or unpaired electrons might lie lower, which wasn't pursued. Band edges are the bulk crystal's in the same functional, placed in the cell by the potential at its atoms. For the lower density, only each region's lowest site, and any undistorted rival of a distorted one, were relaxed again by r²SCAN in a wider cell, with spin where they had it and values on 3×3. The meshes leave a change of under about 0.03 eV between the densities unresolved. A site has spin only where a moment is given. Nothing has spin–orbit coupling.", "check_against_measurements": "This method failed its check against measurements: r²SCAN missed 14 segregation and partition energies at silicides and germanides by 0.46 eV (root mean square), against 0.28 eV for guessing zero, though nearly all of those rest on one study each and about half weren't at equilibrium. Its shifts at the lowest site missed 22 measured changes in the effective barrier, mostly at unknown densities of dopant, by 0.26 eV, against 0.29 eV for guessing no change, and had the right sign for only 11 of the 15 that were 0.1 eV or more. No measurement tested the segregation energy from the semiconductor's interior, which site is lowest, the barriers themselves, or any value in HSE06 or at the lower density.", "numerical_checks": "In 24 cases at contacts, r²SCAN single points in VASP came within 0.08 eV of our DFT code's for one segregation energy each and any shift, and a finer k-mesh moved those by up to 0.04 eV. A longer search found no lower site for that energy but for a form of Se in Si that only a dense sheet can take. A slab thinner by a fifth moved four dopants' energies at one contact by up to 0.07 eV from the semiconductor's interior and 0.13 eV from the metal's.", "limits": "This is one ordered interface at 0 K, with one dopant atom in each cell. It has no steps, dislocations, vacancies, clusters or second phases, which can dominate a real sample, and nothing tests whether so much of the dopant would dissolve.", "interface": "Calculated figures here are r²SCAN's, unless another method is named. NiSi₂ (fluorite type, space group Fm-3m, with a = 5.39 Å before straining) is laid with its (110) face on Si(110), and its [0 0 1] direction along the semiconductor's [0 0 1]. The semiconductor has r²SCAN's own lattice, and the contact is strained to fit it, by +1.1% both along that direction and across it. That leaves it under a mean tension of 2.0 GPa, which a relaxed film lacks. That stress lowers a dopant's energy inside the contact by about 0.06 eV for each 5 Å³ that it adds, and does the opposite for one that shrinks the crystal. The Si ends in a plane of 6 Si. The next plane has 6 Si and 3 Ni, and the one over it 6 Si and 3 Ni. The bonds from the semiconductor to the contact, up to 1.2 times the sum of the covalent radii, are 6 Si–Si of 2.37 to 2.61 Å and 3 Si–Ni of 2.37 Å. The slab has 29 Å of the semiconductor under 15 Å of the contact. The contact's far face is held on the strained crystal's sites, and is bare. Hydrogen closes every bond of the semiconductor's far face. The learned potential PET-MAD searched over where each crystal ends and how the two lie, with single atoms of Ni and Si added or removed, and r²SCAN relaxed 10 of its lowest structures. The lowest of those was taken. Short anneals with that potential then found no lower arrangement of the same atoms. The search may have missed a lower structure, and kept only abrupt ones, so any mixing or further reaction of the two crystals is left out. The structure wasn't compared with a measured one.", "definitions": "The segregation energy is that of the cell with Sb on the lowest site found at the interface, less that with it on the lowest found in one side's interior, both in place of Si. It is negative where the dopant prefers the interface, which reaches from about 5.1 Å under the boundary to 3.8 Å over it. The boundary is the height at which Si, below, meets NiSi₂. The energies in sites count from that lowest site at the interface. Every cell is neutral and has one dopant, so in an interior too the dopants form a sheet. Its carriers can pass to the other side, 1 to 2 nm away, so that reference isn't a bulk crystal's at a set Fermi level. The shift is the doped cell's barrier for electrons less the clean cell's, from the electrostatic potential at the deep atoms of each side, so that it includes any band bending in the first 1 to 2 nm. The barrier for holes changes by as much the other way. A barrier lies between the Fermi level and a band edge of bulk Si, and is negative where the Fermi level is in that band. Sb was also tried in place of Ni or as an interstitial, with DFT only where the potential put that near the lowest. Sites that replace different atoms are compared at the chemical potentials that the crystals Si and NiSi₂ set.", "warnings": ["Some of these results are doubtful; see the notes after them."], "dopant_density_in_1e14_per_cm2": 1.59, "segregation_energy_eV": {"from the interior of Si": {"r2SCAN": -0.51, "HSE06": -0.65}, "from the interior of NiSi₂": {"r2SCAN": -1.29, "HSE06": -1.21}}, "electron_barrier_shift_eV": {"r2SCAN": -0.12, "HSE06": -0.14}, "lowest_site_at_the_interface": {"relaxed_in": "r2SCAN", "place": "the first atomic layer of Si", "sort": "in place of Si", "height_over_the_boundary_A": -1.1, "neighbours": "3 Si at 2.55 to 2.60 Å and 1 Ni at 2.56 Å", "replaces_atom": 90}, "partition_energy_eV": {"inside NiSi₂ less inside Si": {"r2SCAN": 0.77, "HSE06": 0.56}}, "barriers_eV": {"r2SCAN": {"clean": {"for electrons": 0.33, "for holes": 0.45}, "doped": {"for electrons": 0.21, "for holes": 0.57}}, "HSE06": {"clean": {"for electrons": 0.46, "for holes": 0.69}, "doped": {"for electrons": 0.32, "for holes": 0.83}}}, "at_a_lower_density_in_r2SCAN": {"dopant_density_in_1e14_per_cm2": 0.8, "segregation_energy_eV": {"from the interior of Si": -0.45, "from the interior of NiSi₂": -1.21}, "electron_barrier_shift_eV": -0.07, "neighbours_at_the_interface": "3 Si at 2.55 to 2.59 Å and 1 Ni at 2.55 Å"}, "sites": [{"relaxed_in": "r2SCAN", "place": "the interior of Si", "sort": "in place of Si", "height_over_the_boundary_A": -16.4, "neighbours": "4 Si at 2.56 to 2.57 Å", "replaces_atom": 45, "counts_as_the_interface": false, "energy_eV": {"r2SCAN": 0.51, "HSE06": 0.65}, "raises_the_upper_ends_levels_against_the_lowers_by_eV": {"r2SCAN": 0.4}}, {"relaxed_in": "r2SCAN", "place": "the fifth atomic layer of Si", "sort": "in place of Si", "height_over_the_boundary_A": -8.7, "neighbours": "4 Si at 2.56 to 2.58 Å", "replaces_atom": 54, "counts_as_the_interface": false, "energy_eV": {"r2SCAN": 0.42}, "raises_the_upper_ends_levels_against_the_lowers_by_eV": {"r2SCAN": 0.31}}, {"relaxed_in": "r2SCAN", "place": "the third atomic layer of Si", "sort": "in place of Si", "height_over_the_boundary_A": -4.8, "neighbours": "4 Si at 2.56 to 2.57 Å", "replaces_atom": 86, "counts_as_the_interface": true, "energy_eV": {"r2SCAN": 0.28, "HSE06": 0.34}, "electron_barrier_shift_eV": {"r2SCAN": -0.32, "HSE06": -0.44}}, {"relaxed_in": "r2SCAN", "place": "the second atomic layer of Si", "sort": "in place of Si", "height_over_the_boundary_A": -2.9, "neighbours": "4 Si at 2.56 to 2.57 Å", "replaces_atom": 87, "counts_as_the_interface": true, "energy_eV": {"r2SCAN": 0.15}, "electron_barrier_shift_eV": {"r2SCAN": -0.28}}, {"relaxed_in": "r2SCAN", "place": "the second atomic layer of Si", "sort": "in place of Si", "height_over_the_boundary_A": -2.9, "neighbours": "4 Si at 2.56 to 2.63 Å", "replaces_atom": 88, "counts_as_the_interface": true, "energy_eV": {"r2SCAN": 0.07, "HSE06": 0.1}, "electron_barrier_shift_eV": {"r2SCAN": -0.25, "HSE06": -0.31}}, {"relaxed_in": "r2SCAN", "place": "the first atomic layer of Si", "sort": "in place of Si", "height_over_the_boundary_A": -1.1, "neighbours": "3 Si at 2.55 to 2.60 Å and 1 Ni at 2.56 Å", "replaces_atom": 90, "counts_as_the_interface": true, "energy_eV": {"r2SCAN": 0.0, "HSE06": 0.0}, "electron_barrier_shift_eV": {"r2SCAN": -0.12, "HSE06": -0.14}}, {"relaxed_in": "r2SCAN", "place": "the first atomic layer of NiSi₂", "sort": "in place of Si", "height_over_the_boundary_A": 0.6, "neighbours": "3 Ni at 2.52 to 2.62 Å and 3 Si at 2.60 to 2.86 Å", "replaces_atom": 91, "counts_as_the_interface": true, "energy_eV": {"r2SCAN": 0.16}, "electron_barrier_shift_eV": {"r2SCAN": 0.0}}, {"relaxed_in": "r2SCAN", "place": "the interior of NiSi₂", "sort": "in place of Si", "height_over_the_boundary_A": 10.4, "neighbours": "4 Ni at 2.47 to 2.48 Å and 6 Si at 2.80 to 2.83 Å", "replaces_atom": 137, "counts_as_the_interface": false, "energy_eV": {"r2SCAN": 1.29, "HSE06": 1.21}}], "change_in_an_electrons_potential_energy": {"about": "In r²SCAN, with the dopant on that lowest site: the median over the other atoms in slices of 4 Å, against the deep atoms of Si.", "height_over_the_boundary_A": [-29, -25, -21, -17, -14, -10, -6, -2, 2, 6, 9, 13, 16], "eV": [0.0, 0.0, 0.0, 0.0, 0.0, -0.01, -0.01, -0.02, 0.11, 0.12, 0.12, 0.12, 0.13]}, "structures": {"about": "Cartesian positions in Å, both relaxed in r²SCAN. The doped one has the lowest site at the interface, and began from PET-MAD's relaxed structure. Atoms count from 1.", "cell": [[3.8496, 5.4442, 0.0], [-7.6993, 5.4442, 0.0], [0.0, 0.0, 60.1069]], "boundary_z": 37.58, "held_atoms": [1, 2, 3, 4, 13, 14, 15, 16, 25, 26, 27, 28, 37, 38, 39, 40, 41, 42, 142, 143, 144, 145, 146, 147, 160, 161, 162, 163, 164, 165, 178, 179, 180, 181, 182, 183], "clean": ["Si -1.930 8.170 7.656", "Si -3.856 4.066 7.655", "Si -3.855 5.438 9.564", "Si -1.930 6.798 9.565", "Si -1.926 8.160 11.488", "Si -3.850 4.078 11.488", "Si -3.847 5.438 13.412", "Si -1.922 6.801 13.412", "Si -1.918 8.161 15.338", "Si -3.843 4.079 15.338", "Si -3.839 5.440 17.263", "Si -1.914 6.802 17.264", "Si 1.919 2.726 7.656", "Si -3.855 9.510 7.656", "Si 3.844 5.438 9.565", "Si -5.780 6.798 9.564", "Si 1.924 2.716 11.488", "Si -3.850 9.522 11.488", "Si 3.852 5.438 13.412", "Si -5.771 6.801 13.412", "Si 1.932 2.717 15.338", "Si -3.843 9.523 15.338", "Si 3.860 5.440 17.263", "Si -5.764 6.802 17.264", "Si -1.930 2.726 7.655", "Si -0.006 4.066 7.656", "Si -0.006 5.438 9.565", "Si 1.919 6.797 9.564", "Si -1.926 2.715 11.487", "Si -0.001 4.077 11.488", "Si 0.003 5.438 13.412", "Si 1.928 6.801 13.412", "Si -1.918 2.717 15.337", "Si 0.007 4.079 15.338", "Si 0.011 5.440 17.263", "Si 1.936 6.802 17.263", "H -1.930 7.302 6.440", "H -3.857 4.933 6.439", "H -5.780 7.303 6.439", "H -3.855 10.377 6.439", "H -1.929 1.858 6.439", "H -0.006 4.934 6.439", "Si -1.910 8.162 19.189", "Si -3.835 4.080 19.189", "Si -3.831 5.441 21.114", "Si -1.906 6.803 21.115", "Si -1.902 8.164 23.040", "Si -3.827 4.082 23.039", "Si -3.823 5.442 24.963", "Si -1.898 6.805 24.966", "Si -1.895 8.165 26.892", "Si -3.819 4.083 26.888", "Si -3.815 5.444 28.812", "Si -1.890 6.806 28.819", "Si -1.886 8.167 30.746", "Si -3.811 4.084 30.735", "Si 1.939 2.718 19.189", "Si -3.835 9.525 19.189", "Si 3.868 5.441 21.114", "Si -5.756 6.803 21.115", "Si 1.947 2.720 23.040", "Si -3.827 9.526 23.039", "Si 3.876 5.442 24.964", "Si -5.748 6.805 24.966", "Si 1.955 2.721 26.892", "Si -3.819 9.527 26.888", "Si 3.884 5.444 28.812", "Si -5.740 6.806 28.819", "Si 1.963 2.723 30.746", "Si -3.811 9.528 30.735", "Si -1.910 2.718 19.189", "Si 0.015 4.080 19.189", "Si 0.019 5.441 21.114", "Si 1.944 6.803 21.115", "Si -1.902 2.720 23.040", "Si 0.023 4.082 23.039", "Si 0.026 5.442 24.964", "Si 1.951 6.805 24.966", "Si -1.895 2.721 26.892", "Si 0.030 4.083 26.888", "Si 0.034 5.444 28.812", "Si 1.959 6.806 28.819", "Si -1.886 2.723 30.746", "Si 0.039 4.084 30.735", "Si -3.807 5.452 32.651", "Si -1.882 6.806 32.673", "Si -1.878 8.170 34.596", "Si -3.802 4.075 34.555", "Si -3.806 5.462 36.470", "Si -1.880 6.888 36.571", "Si -3.816 4.119 38.434", "Ni -1.894 8.180 38.553", "Si -3.820 6.965 38.587", "Ni -3.821 5.501 40.384", "Si -5.748 4.171 40.319", "Si -5.744 6.857 40.415", "Ni -1.900 8.260 42.276", "Si -3.824 6.905 42.245", "Si -3.822 9.593 42.256", "Si 3.893 5.452 32.651", "Si -5.732 6.806 32.673", "Si 1.972 2.726 34.596", "Si -3.802 9.519 34.555", "Si 0.044 0.018 36.470", "Si -5.730 6.888 36.571", "Si -3.816 9.563 38.434", "Ni 1.956 2.736 38.553", "Si 0.030 1.521 38.587", "Ni 0.028 0.057 40.383", "Si 1.951 4.171 40.319", "Si -1.894 1.413 40.415", "Ni 1.950 2.816 42.276", "Si 0.026 1.461 42.245", "Si 0.027 4.149 42.256", "Si 0.043 5.452 32.651", "Si 1.968 6.806 32.673", "Si -1.878 2.726 34.596", "Si 0.047 4.075 34.555", "Si 0.044 5.462 36.470", "Si -1.880 1.443 36.571", "Si 0.034 4.119 38.434", "Ni -1.894 2.736 38.553", "Si 0.030 6.965 38.587", "Ni 0.028 5.501 40.384", "Si -1.898 4.171 40.319", "Si -1.894 6.857 40.415", "Ni -1.900 2.816 42.276", "Si 0.026 6.905 42.245", "Si -3.822 4.149 42.256", "Ni 0.026 5.546 44.134", "Si -1.899 4.193 44.146", "Si -1.896 6.887 44.160", "Ni -1.894 2.823 46.050", "Si 0.030 6.910 46.032", "Si -3.815 4.171 46.030", "Ni 0.039 5.539 47.912", "Si -1.888 4.186 47.941", "Si -1.884 6.889 47.935", "Ni -1.880 2.807 49.835", "Si 0.043 6.892 49.826", "Si -3.804 4.172 49.820", "Ni 0.048 5.527 51.719", "Si -1.877 4.179 51.719", "Si -1.877 6.875 51.719", "Ni -1.876 2.805 53.607", "Si 0.049 6.901 53.607", "Si -3.801 4.153 53.607", "Ni 0.026 0.102 44.134", "Si 1.950 4.193 44.146", "Si -1.896 1.443 44.160", "Ni 1.956 2.823 46.050", "Si 0.030 1.466 46.032", "Si 0.034 4.171 46.030", "Ni 0.039 0.095 47.912", "Si 1.962 4.186 47.941", "Si -1.884 1.445 47.935", "Ni 1.969 2.807 49.835", "Si 0.043 1.447 49.826", "Si 0.045 4.173 49.820", "Ni 0.048 0.083 51.719", "Si 1.972 4.179 51.719", "Si -1.877 1.431 51.719", "Ni 1.974 2.805 53.607", "Si 0.049 1.457 53.607", "Si 0.049 4.153 53.607", "Ni -3.823 5.546 44.134", "Si -5.749 4.193 44.146", "Si -5.745 6.887 44.160", "Ni -1.894 8.267 46.050", "Si -3.820 6.910 46.032", "Si -3.815 9.616 46.030", "Ni -3.811 5.539 47.912", "Si -5.737 4.186 47.941", "Si -5.733 6.889 47.935", "Ni -1.880 8.252 49.835", "Si -3.806 6.892 49.826", "Si -3.804 9.617 49.820", "Ni -3.802 5.527 51.719", "Si -5.727 4.179 51.719", "Si -5.727 6.875 51.719", "Ni -1.876 8.249 53.607", "Si -3.801 6.901 53.607", "Si -3.801 9.598 53.607"], "doped": ["Si -1.930 8.170 7.522", "Si -3.856 4.066 7.522", "Si -3.855 5.438 9.430", "Si -1.930 6.798 9.431", "Si -1.928 8.165 11.351", "Si -3.853 4.081 11.354", "Si -3.852 5.447 13.275", "Si -1.927 6.809 13.276", "Si -1.926 8.175 15.198", "Si -3.850 4.092 15.201", "Si -3.849 5.457 17.123", "Si -1.924 6.819 17.124", "Si 1.919 2.726 7.522", "Si -3.855 9.510 7.522", "Si 3.844 5.438 9.431", "Si -5.780 6.798 9.431", "Si 1.921 2.720 11.352", "Si -3.853 9.525 11.354", "Si 3.847 5.447 13.276", "Si -5.777 6.809 13.277", "Si 1.924 2.730 15.200", "Si -3.850 9.536 15.202", "Si 3.850 5.457 17.125", "Si -5.774 6.819 17.127", "Si -1.930 2.726 7.521", "Si -0.006 4.066 7.522", "Si -0.006 5.438 9.431", "Si 1.919 6.797 9.430", "Si -1.929 2.720 11.351", "Si -0.004 4.081 11.354", "Si -0.003 5.447 13.276", "Si 1.923 6.809 13.277", "Si -1.926 2.730 15.200", "Si -0.001 4.092 15.202", "Si 0.001 5.457 17.125", "Si 1.926 6.819 17.127", "H -1.930 7.302 6.306", "H -3.857 4.933 6.305", "H -5.780 7.303 6.305", "H -3.855 10.377 6.306", "H -1.929 1.858 6.305", "H -0.006 4.934 6.305", "Si -1.923 8.185 19.046", "Si -3.847 4.102 19.049", "Si -3.846 5.468 20.972", "Si -1.921 6.829 20.970", "Si -1.919 8.195 22.891", "Si -3.844 4.112 22.898", "Si -3.842 5.478 24.820", "Si -1.917 6.838 24.813", "Si -1.916 8.206 26.729", "Si -3.840 4.122 26.745", "Si -3.839 5.490 28.666", "Si -1.912 6.847 28.645", "Si -1.910 8.220 30.552", "Si -3.834 4.133 30.590", "Si 1.927 2.740 19.050", "Si -3.847 9.546 19.051", "Si 3.853 5.467 20.974", "Si -5.771 6.829 20.977", "Si 1.930 2.749 22.901", "Si -3.844 9.556 22.901", "Si 3.856 5.477 24.824", "Si -5.767 6.838 24.829", "Si 1.933 2.758 26.755", "Si -3.842 9.565 26.750", "Si 3.858 5.486 28.676", "Si -5.765 6.848 28.685", "Si 1.937 2.764 30.616", "Si -3.841 9.575 30.603", "Si -1.923 2.740 19.050", "Si 0.003 4.102 19.052", "Si 0.004 5.467 20.975", "Si 1.929 6.829 20.978", "Si -1.919 2.750 22.902", "Si 0.006 4.112 22.903", "Si 0.008 5.477 24.827", "Si 1.932 6.840 24.831", "Si -1.916 2.760 26.757", "Si 0.010 4.122 26.756", "Si 0.013 5.486 28.682", "Si 1.937 6.850 28.689", "Si -1.913 2.774 30.617", "Si 0.017 4.131 30.614", "Si -3.829 5.503 32.509", "Si -1.901 6.837 32.445", "Si -1.917 8.339 34.222", "Si -3.810 4.148 34.431", "Si -4.015 5.401 36.440", "Sb -1.910 6.918 36.344", "Si -3.831 4.109 38.428", "Ni -1.919 8.183 38.566", "Si -3.870 6.930 38.631", "Ni -3.841 5.461 40.402", "Si -5.770 4.152 40.327", "Si -5.760 6.844 40.402", "Ni -1.914 8.223 42.269", "Si -3.837 6.874 42.253", "Si -3.831 9.568 42.246", "Si 3.848 5.513 32.517", "Si -5.759 6.846 32.546", "Si 1.947 2.740 34.484", "Si -3.871 9.603 34.434", "Si 0.023 0.056 36.403", "Si -5.798 6.950 36.506", "Si -3.837 9.574 38.393", "Ni 1.934 2.734 38.527", "Si 0.016 1.499 38.577", "Ni 0.013 0.044 40.375", "Si 1.946 4.149 40.318", "Si -1.903 1.406 40.405", "Ni 1.945 2.785 42.270", "Si 0.017 1.438 42.245", "Si 0.022 4.120 42.262", "Si 0.029 5.492 32.543", "Si 1.935 6.875 32.556", "Si -1.898 2.764 34.510", "Si 0.038 4.111 34.463", "Si 0.195 5.408 36.444", "Si -1.858 1.506 36.517", "Si 0.022 4.116 38.428", "Ni -1.895 2.747 38.535", "Si 0.048 6.941 38.631", "Ni 0.026 5.472 40.401", "Si -1.905 4.151 40.336", "Si -1.911 6.826 40.405", "Ni -1.907 2.784 42.282", "Si 0.017 6.881 42.253", "Si -3.834 4.113 42.263", "Ni 0.020 5.519 44.140", "Si -1.905 4.169 44.147", "Si -1.904 6.859 44.163", "Ni -1.894 2.802 46.049", "Si 0.028 6.892 46.031", "Si -3.818 4.149 46.036", "Ni 0.040 5.527 47.913", "Si -1.887 4.173 47.938", "Si -1.885 6.876 47.939", "Ni -1.878 2.804 49.835", "Si 0.045 6.885 49.824", "Si -3.804 4.166 49.823", "Ni 0.048 5.527 51.719", "Si -1.877 4.179 51.719", "Si -1.877 6.875 51.719", "Ni -1.876 2.805 53.607", "Si 0.049 6.901 53.607", "Si -3.801 4.153 53.607", "Ni 0.023 0.073 44.129", "Si 1.946 4.169 44.141", "Si -1.901 1.415 44.164", "Ni 1.953 2.804 46.045", "Si 0.028 1.445 46.026", "Si 0.031 4.151 46.035", "Ni 0.039 0.082 47.909", "Si 1.962 4.173 47.936", "Si -1.883 1.432 47.939", "Ni 1.971 2.803 49.834", "Si 0.044 1.440 49.822", "Si 0.047 4.167 49.823", "Ni 0.048 0.083 51.719", "Si 1.972 4.179 51.719", "Si -1.877 1.431 51.719", "Ni 1.974 2.805 53.607", "Si 0.049 1.457 53.607", "Si 0.049 4.153 53.607", "Ni -3.830 5.513 44.140", "Si -5.756 4.164 44.142", "Si -5.748 6.860 44.160", "Ni -1.896 8.246 46.048", "Si -3.824 6.890 46.030", "Si -3.817 9.596 46.030", "Ni -3.812 5.526 47.912", "Si -5.738 4.172 47.938", "Si -5.733 6.876 47.936", "Ni -1.879 8.247 49.835", "Si -3.806 6.885 49.824", "Si -3.803 9.611 49.822", "Ni -3.802 5.527 51.719", "Si -5.727 4.179 51.719", "Si -5.727 6.875 51.719", "Ni -1.876 8.249 53.607", "Si -3.801 6.901 53.607", "Si -3.801 9.598 53.607"]}, "notes_on_the_results": {"warnings": ["In r²SCAN a site in the second atomic layer of Si is only 0.07 eV over the interface's lowest and gives a shift of −0.25 eV, so the shift hangs on which is taken.", "On some of the other sites r²SCAN's Fermi level reaches a band edge, which limits their shifts."]}, "run_times": ["r²SCAN relaxation in our DFT code, 20 runs (183 atoms): 166 to 499 s each on 16 vCPUs (AMD EPYC).", "search of the dopant's sites with the learned potential PET-MAD (183 atoms): 522 s on 16 vCPUs (Intel Xeon).", "r²SCAN single point in our DFT code, 26 runs (183 atoms): 150 to 648 s each on 16 vCPUs (AMD EPYC).", "HSE06 single point in our DFT code, 12 runs (183 atoms): 314 to 488 s each on 32 vCPUs (AMD EPYC).", "r²SCAN relaxation in our DFT code, 5 runs (366 atoms): 145 to 326 s each on 32 vCPUs (AMD EPYC).", "r²SCAN single point in our DFT code, 4 runs (366 atoms): 187 to 601 s each on 32 vCPUs (AMD EPYC).", "r²SCAN band edges of a bulk crystal in our DFT code, 2 runs (2 atoms): 5 s each on 16 vCPUs (AMD EPYC).", "HSE06 band edges of a bulk crystal in our DFT code (2 atoms): 7 s on 16 vCPUs (AMD EPYC)."]}